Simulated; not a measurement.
{"formula": "ErCuW2O8", "space_group": "P2/c", "property": "Bader charges", "method": {"name": "r²SCAN, with Bader's analysis of the density", "program": "our DFT code", "known_error": "In our tests on ten compounds of lanthanides with 4f in the core, our DFT code's charge on the lanthanide was 0.03 to 0.08 e higher than VASP's, and no other element's differed by more."}, "notes": ["Sites are numbered by element in the order of the structure's list, and are given only where an element's atoms differ by 0.05 e or more.", "A Bader charge is not an oxidation state: in a salt it's usually smaller, and in an alloy it also counts how the atoms share the space.", "Our own script averages the atoms' charges, and gives any maximum of the density on a bond between two like atoms of a non-metal or metalloid to those atoms.", "The values leave out spin–orbit coupling.", "The remaining notes are on the crystal's structure and ground state.", "Er is calculated as trivalent, with its 4f electrons held in the core, so their moment and levels are left out. Its PAW file is pslibrary's, regenerated with an added f projector that was set by agreement with VASP.", "r²SCAN binds monovalent Cu in oxides too weakly against divalent Cu and the metal, by about 0.1 eV for each Cu atom in our test against measurement. So it makes Cu₂O unstable against CuO and Cu, though the real one is stable.", "r²SCAN puts Cu's and Ag's filled d levels too high, so such a compound's gap is typically 0.8 to 1.5 eV too narrow, and can close.", "The ground state's values with spin–orbit coupling are our DFT code's without it, plus the changes that VASP finds in r²SCAN, since our DFT code can't add it with our PAW files that hold 4f electrons in the core."], "values": {"mean_charges_e": {"Er": 2.29, "Cu": 0.96, "W": 3.05, "O": -1.17}, "charges_of_unlike_sites_e": {"O1": -1.18, "O2": -1.13, "O3": -1.12, "O4": -1.25}, "mean_basin_volumes_Å3": {"Er": 12.6, "Cu": 11.0, "W": 9.1, "O": 12.8}}, "structure": {"cell": {"a": 4.982, "b": 5.845, "c": 10.828, "beta": 114.04}, "sites": [["Er", "2e", 0, 0.188, 0.25], ["Cu", "2f", 0.5, 0.7868, 0.25], ["W", "4g", 0.2352, 0.3217, 0.9844], ["O", "4g", 0.1513, 0.4143, 0.6143], ["O", "4g", 0.2137, 0.1305, 0.1095], ["O", "4g", 0.2712, 0.1306, 0.8621], ["O", "4g", 0.3478, 0.387, 0.4056]], "relaxed_in": "r²SCAN", "starting_structure": "a calculated one from the Materials Project"}, "ground_state": {"method": "r²SCAN", "program": "our DFT code", "energy_above_hull_meV_per_atom": 13, "magnetic_order_without_4f_moments": "none"}, "run_times": {"this_property": ["Our DFT code, r²SCAN single point with Bader charges (24 atoms, 140 k-points): 25 s on 16 vCPUs (AMD EPYC)."]}}